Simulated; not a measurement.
{"formula": "AgMnBrCl6", "space_group": "C2", "property": "refractive index and optical absorption", "method": {"name": "r²SCAN+U+rVV10 by independent particles, moved to HSE06's gap, without excitons, local fields, phonons or spin–orbit coupling", "program": "dft", "known_error": "We have no test on magnets, and in our tests on 54 other crystals with direct gaps over 1.2 eV, it missed the refractive index measured below the gap by 3% on average."}, "notes": ["HSE06 can hold up moments and open a false gap in a compound that is really a metal, as many with one d electron or a mixed valence are.", "The onsets share the error of HSE06's gap. In our tests on 44 magnetic insulators of 3d metals, HSE06 missed the measured gap, mostly an edge of absorption, by 0.7 eV on average, and was usually too wide.", "The remaining notes are on the crystal's structure and ground state.", "r²SCAN+U+rVV10 can choose the wrong magnetic order, or give one to a crystal that really has none."], "caution": "Some of these results are doubtful; see the notes after them.", "structure": {"cell": {"a": 6.578, "b": 10.619, "c": 7.425, "beta": 90.67}, "sites": [["Ag", "2a", 0, 0, 0], ["Mn", "2a", 0, 0.3269, 0], ["Br", "2b", 0, 0.4907, 0.5], ["Cl", "4c", 0.1283, 0.1652, 0.7999], ["Cl", "4c", 0.1307, 0.4983, 0.8013], ["Cl", "4c", 0.198, 0.8328, 0.8425]], "relaxed_in": "r²SCAN+U+rVV10 (U = 1.7 eV on Mn)", "starting_structure": "a calculated one from the Alexandria database"}, "values": {"refractive_index_at_long_wavelengths": 2.26, "electronic_permittivity": 5.1, "refractive_index_at_589_nm": 2.37, "refractive_index_at_589_nm_by_polarisation": {"at 39° from a": 2.18, "at 38° from c": 2.39, "along b": 2.53}, "birefringence_at_long_wavelengths": 0.434, "birefringence_at_589_nm": 0.347, "abbe_number": null, "onset_of_direct_absorption_at_1_per_μm_eV": 1.17, "onset_above_band_gap_eV": 0.08, "onset_of_direct_absorption_at_10_per_μm_eV": 2.0, "direct_absorption_at_589_nm_per_μm": 11, "efficiency_of_an_ideal_solar_cell_0.5_μm_thick_by_direct_absorption_percent": 30.2}, "ground_state": {"method": "r²SCAN+U+rVV10", "program": "dft", "energy_above_hull_meV_per_atom": 61, "magnetic_order": "antiferromagnetic"}, "notes_on_the_results": {"notes": ["Every transition is moved up by 0.87 eV, which makes the least direct gap 1.17 eV, as in HSE06. The band gap in HSE06 is 1.09 eV, and without phonons nothing is absorbed between the two.", "The transition across r²SCAN+U+rVV10's least direct gap is forbidden or nearly so: its Kane energy 2|p|²/m is under 0.01 eV. The first transition at that point whose mean Kane energy is 1 eV or more lies 2.88 eV higher.", "The polarisations' onsets lie close together: their spread, from where one reaches 1 per μm to where all do, is 0.03 eV.", "Up to 8 eV, the mean ε₂, smoothed by 0.1 eV, has 7 peaks, of which the lowest in energy and the most prominent are 1.7 at 1.3 eV, 2.8 at 2.2 eV, 3.2 at 3.4 eV and 5.1 at 4.1 eV.", "Light of 589 nm lies above the direct gap, so the index there is the real part of a complex one, which we haven't tested and which can change fast with the wavelength. The mean index doesn't rise from 656 nm to 486, where it is 2.45 and 2.10, so it has no Abbe number.", "Sunlight (AM1.5G) offers 44.4 mA/cm² above the band gap of 1.09 eV, of which a film 500 nm thick on a mirror, with no reflection at its front, absorbs 41.1 by direct transitions. With only the radiative loss of a perfect absorber with that gap, a film's efficiency would be 30.2%. That is as uncertain as the absorption near the edge.", "The shift exceeds the gap that it corrects, so the strength of the absorption near the edge is uncertain. Where that absorption is strong, the index is uncertain too, even at long wavelengths. In a magnet one shift for all transitions is crude, and those within an ion's own shell, which colour many such crystals, are missing.", "The remaining notes are on the crystal's structure and ground state.", "The crystal has moments on Ag, which has no U, and in our tests on such compounds so narrow a gap in r²SCAN+U+rVV10 was typically a seventh of HSE06's."]}, "run_times": {"this_property": ["HSE06 single point with band energies (18 atoms, 18 k-points, bands at 7 k-points, spin-polarised): 95 s on 16 vCPUs (Intel Xeon).", "r²SCAN+U+rVV10 single point with independent-particle optics (18 atoms, 192 k-points, 185 bands, k·p interpolation between the k-points, spin-polarised): 5.2 min on 16 vCPUs (Intel Xeon).", "r²SCAN+U+rVV10 single point with independent-particle optics (18 atoms, 192 k-points, 1 k-point for the optics, 34 empty bands, spin-polarised): 1.8 min on 16 vCPUs (Intel Xeon).", "Together these used 2.3 vCPU-hours."]}}